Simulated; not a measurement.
{"formula": "Hg3CrO2F6", "space_group": "R-3m", "property": "refractive index and optical absorption", "method": {"name": "r²SCAN+U+rVV10 by independent particles, moved to HSE06's gap, without excitons, local fields, phonons or spin–orbit coupling", "program": "dft", "known_error": "Our tests don't cover a spectrum that fails its checks."}, "notes": ["HSE06 can hold up moments and open a false gap in a compound that is really a metal, as many with one d electron or a mixed valence are.", "Coordinates of k are in the reciprocal axes of the conventional cell.", "The remaining notes are on the crystal's structure and ground state.", "In our tests on five chlorides and bromides, the gap in r²SCAN with a U was up to 1.5 eV too narrow. We have tested no fluoride, whose gap may be several eV too narrow.", "r²SCAN+U+rVV10 can choose the wrong magnetic order, or give one to a crystal that really has none."], "caution": "Some of these results are doubtful; see the notes after them.", "structure": {"cell": {"a": 7.188, "c": 11.13}, "sites": [["Hg", "9d", 0.5, 0, 0.5], ["Cr", "3b", 0, 0, 0.5], ["O", "6c", 0, 0, 0.1571], ["F", "18h", 0.1193, 0.8807, 0.5961]], "relaxed_in": "r²SCAN+U+rVV10 (U = 1 eV on Cr)", "starting_structure": "a calculated one, made by putting other elements into a structure from the Materials Project or the Crystallography Open Database and relaxing it with the learned potential PET-OMat"}, "values": {"refractive_index_at_589_nm": null, "onset_of_direct_absorption_at_1_per_μm_eV": null}, "ground_state": {"method": "r²SCAN+U+rVV10", "program": "dft", "energy_above_hull_meV_per_atom": 11, "magnetic_order": "ferromagnetic", "kind_of_order_is_decided_in_this_method": false}, "notes_on_the_results": {"notes": ["The unshifted direct gap is under 0.15 eV. The dipoles grow as one over that gap, and a shift doesn't shrink them, so the absorption near the edge can be far too high. So none of the figures in these notes is given as a value.", "Optical spectrum by independent particles, in the DFT code with r²SCAN+U+rVV10, without excitons, local fields, phonons or spin–orbit coupling. Every transition is moved up by 1.07 eV, which makes the least direct gap 1.14 eV, as in HSE06. That is also its band gap.", "The transition across r²SCAN+U+rVV10's least direct gap, at a point near k = (0.01, 0.01, 0.76), is weak: its Kane energy 2|p|²/m is 0.03 eV, as a mean over polarisations (0.00 across c and 0.09 along c). No transition at that point up to 3.0 eV higher has a mean Kane energy of 1 eV. But absorption is strong just above that gap, from transitions at other k-points, so this one doesn't describe the edge, which is given no Kane energy.", "Averaged over polarisations, absorption reaches 1 per μm (10⁴ cm⁻¹) at 1.14 eV, which is at the band gap of 1.14 eV, and 10 per μm at 1.15 eV. At 589 nm (2.10 eV) it is 11 per μm.", "Up to 8 eV, the mean ε₂, smoothed by 0.1 eV, has 5 peaks, of which the lowest in energy and the most prominent are 8.8 at 1.3 eV, 0.80 at 3.5 eV, 3.7 at 5.4 eV and 3.4 at 6.1 eV.", "With the ions held, the mean permittivity is 5.68 in the static limit, for a long-wave index of 2.38 and a birefringence of 0.206. At 589 nm the mean refractive index is 1.63 (1.59 across c and 1.75 along c), with a birefringence of 0.159. That photon's energy lies above the direct gap, so the index there is the real part of a complex one, and can change fast with the wavelength. The mean index rises by 0.0134 from 656 to 486 nm, for an Abbe number of 46.5, which doesn't count, since the crystal absorbs at or near those wavelengths.", "Sunlight (AM1.5G) offers 42.9 mA/cm² above the band gap of 1.14 eV, of which a film 500 nm thick on a mirror, with no reflection at its front, absorbs 42.4. With only the radiative loss of a perfect absorber with that gap, the film's efficiency would be 33.1%.", "The shift exceeds the gap that it corrects, so the strength of the absorption near the edge is uncertain. In a magnet one shift for all transitions is crude, and those within an ion's own shell, which colour many such crystals, are missing. Local fields would lower the index and the absorption most for light polarised perpendicular to its layers. If p, d or f levels of Hg form a band edge, spin–orbit coupling mixes them, which can brighten a weak or forbidden transition, though not one that parity forbids.", "The remaining notes are on the crystal's structure and ground state.", "The magnetic order is undecided, since the lowest states are too close to rank with confidence.", "The Cr ions lie on a symmetry axis and, by a rough count from the net moment, may have their d level partly filled, and no run started from a Jahn–Teller distortion that alternates from ion to ion. So r²SCAN+U+rVV10 could have missed a gap that needs such a distortion, or an order of the orbitals or charges."]}, "run_times": {"this_property": ["HSE06 single point with band energies (12 atoms, 50 k-points, bands at 3 k-points, spin-polarised): 67 s on 16 vCPUs (Intel Xeon).", "r²SCAN+U+rVV10 single point with independent-particle optics (12 atoms, 640 k-points, 107 bands, k·p interpolation between the k-points, spin-polarised): 40 s on 16 vCPUs (Intel Xeon).", "r²SCAN+U+rVV10 single point with independent-particle optics (12 atoms, 640 k-points, 1 k-point for the optics, 20 empty bands, spin-polarised): 60 s on 16 vCPUs (Intel Xeon).", "Together these used 45 vCPU-minutes."]}}